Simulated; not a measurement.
{"formula": "Li2PbI4", "space_group": "C2/m", "property": "refractive index and optical absorption", "method": {"name": "r²SCAN with spin–orbit coupling, by independent particles, with the shift that would give HSE06's gap without the coupling, and without excitons, local fields or phonons", "program": "dft", "known_error": "In our tests it missed 15 measured gaps of compounds of Tl, Pb or Bi by 0.4 eV on average, mostly too low, and eight refractive indices were 4% too high."}, "notes": ["Each transition is smeared by 0.1 eV, which limits how well an onset is placed.", "In our tests on five halides of Tl or Pb, HSE06's gap with the coupling was 0.4 to 1.0 eV narrower than the measured one.", "The remaining notes are on the crystal's structure and ground state.", "Without spin–orbit coupling, the gap in r²SCAN+rVV10 of a halide of Tl or Pb is typically about 10% too narrow.", "With spin–orbit coupling a gap in r²SCAN+rVV10 is usually too narrow, so it needn't be nearer the real one than the gap without."], "caution": "The crystal's structure or ground state is in some doubt; see the notes after the results.", "structure": {"cell": {"a": 15.626, "b": 4.578, "c": 7.337, "beta": 111.92}, "sites": [["Li", "4i", 0.2826, 0, 0.3343], ["Pb", "2a", 0, 0, 0], ["I", "4i", 0.1287, 0, 0.4592], ["I", "4i", 0.3614, 0, 0.034]], "relaxed_in": "r²SCAN+rVV10", "starting_structure": "a calculated one from the Alexandria database"}, "values": {"refractive_index_at_long_wavelengths": 2.29, "electronic_permittivity": 5.24, "refractive_index_at_589_nm": 2.52, "refractive_index_at_589_nm_by_polarisation": {"at 5° from c": 2.41, "nearly perpendicular to the bc plane": 2.57, "along b": 2.59}, "birefringence_at_long_wavelengths": 0.107, "birefringence_at_589_nm": 0.18, "abbe_number": null, "onset_of_direct_absorption_at_1_per_μm_eV": 2.52, "onset_above_band_gap_eV": 0.08, "onset_of_direct_absorption_at_10_per_μm_eV": 2.89, "direct_absorption_at_589_nm_per_μm": 0, "efficiency_of_an_ideal_solar_cell_0.5_μm_thick_by_direct_absorption_percent": 12.1}, "ground_state": {"method": "r²SCAN+rVV10", "program": "dft", "energy_above_hull_meV_per_atom": 27, "magnetic_order": "none"}, "notes_on_the_results": {"notes": ["Every transition is moved up by 0.32 eV, which without the coupling would make the least direct gap 3.13 eV, as in HSE06. The coupling narrows r²SCAN's least direct gap by 0.69 eV, to 2.12 eV, which the shift makes 2.44 eV. It narrows r²SCAN's band gap by 0.69 eV, and the same change turns the 3.13 eV in HSE06 into 2.44 eV.", "Some polarisation reaches 1 per μm at 2.47 eV, and at 2.61 eV all of them do, a spread of 0.14 eV. The first polarisation lies along b and the last nearly perpendicular to the ab plane, 90° apart.", "Up to 9 eV, the mean ε₂, smoothed by 0.1 eV, has peaks of 5.2 at 4.1 eV, 5.2 at 4.9 eV and 6.3 at 7.6 eV.", "The mean index rises by 0.3164 from 656 to 486 nm, for an Abbe number of 4.8, which doesn't count, since the crystal absorbs at or near those wavelengths.", "Sunlight (AM1.5G) offers 7.0 mA/cm² above the band gap of 2.44 eV, of which a film 500 nm thick on a mirror, with no reflection at its front, absorbs 6.2. With only the radiative loss of a perfect absorber with that gap, a film's efficiency would be 12.1%.", "Without the coupling, by the same functional and shift, absorption would reach 1 per μm at 3.29 eV, which is 0.16 eV above its band gap of 3.13 eV; the spread between polarisations would be 0.47 eV; the index at 589 nm would be 2.36; the Abbe number would be 11.1; a film's efficiency would be 2.4%.", "The remaining notes are on the crystal's structure and ground state.", "The crystal's relaxation moved far from the starting structure."]}, "run_times": {"this_property": ["r²SCAN single point, 2 runs (7 atoms): 6 s (45 k-points) and 10 s (160 k-points) on 4 vCPUs (AMD EPYC).", "r²SCAN single point with band energies, 2 runs (7 atoms, 45 k-points): 6 s (bands at 18 k-points) and 27 s (bands at 104 k-points) on 4 vCPUs.", "HSE06 single point with band energies (7 atoms, 45 k-points, bands at 7 k-points): 22 s on 16 vCPUs (Intel Xeon).", "r²SCAN+SOC single point with band energies (7 atoms, 45 k-points, with a search for the band edges over many further k-points): 13 s on 16 vCPUs (Intel Xeon).", "r²SCAN+SOC single point with independent-particle optics (7 atoms, 72 k-points, 1,944-point k-mesh for the optics, 172 bands): 8.7 min on 16 vCPUs (Intel Xeon).", "r²SCAN single point with independent-particle optics (7 atoms, 72 k-points, 1,944-point k-mesh for the optics, 86 bands): 43 s on 16 vCPUs (Intel Xeon).", "r²SCAN single point with independent-particle optics (7 atoms, 72 k-points, 36-point k-mesh for the optics, 86 bands, k·p interpolation between the k-points): 36 s on 4 vCPUs (AMD EPYC).", "Together these used 2.8 vCPU-hours."]}}